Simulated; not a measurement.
{"formula": "MgSiAsP", "space_group": "Cc", "property": "point defect", "of": {"defect": "Nb on Si's site"}, "method": {"name": "HSE06 supercell at one k-point, with the atoms held where r²SCAN left them after a search in PBEsol, and corrected for its size", "program": "VASP 6.6.1, with our DFT code for the band gap and the permittivities, and pydefect 0.10.1 for the correction", "known_error": "Twenty donors' levels were 0.13 eV from measured ones on average, but the eight deeper than 0.1 eV were 0.3 off and the worst 1.2."}, "notes": ["Charges from +1 to −3 were calculated, in a supercell of 48 atoms whose images lie 10.5 Å apart. There, at one mean-value k-point, away from Γ, VASP relaxed 16 defect structures with PBEsol, and then, with r²SCAN, the best at each charge that the defect held. A relaxation stops, often at its first step in the second functional, once it is predicted to gain under 4 meV more in the first or 8 meV in the second, and that gain is counted. One that runs out of steps may have up to 50 meV left. The size correction (after Kumagai and Oba) uses a static permittivity of 10.4 to 10.7 by axis.", "Where Nb has a partly filled d or f shell, its levels are less sure, since its structures and spins are r²SCAN's, and a hybrid too can misplace such a shell.", "Each charge's spin was chosen in PBEsol, at a k-point that splits degenerate levels, so a higher one may be the true one. Only the nearest neighbours are listed, so longer bonds may be left out.", "The remaining notes are on the crystal's structure and ground state.", "The gap in r²SCAN is typically 20 to 30% too narrow, by our tests."], "values": {"host_band_gap_eV": 1.86, "stable_charges": [1, 0, -1], "transition_levels": [{"charges": "+1/0", "above_valence_band_eV": 0.77, "below_conduction_band_eV": 1.1}, {"charges": "0/-1", "above_valence_band_eV": 1.74, "below_conduction_band_eV": 0.12}]}, "structure": {"cell": {"a": 8.232, "b": 8.232, "c": 6.594, "beta": 127.78}, "sites": [["Mg", "4a", 0, 0.1317, 0], ["Si", "4a", 0.0118, 0.3802, 0.4996], ["As", "4a", 0.1519, 0.1429, 0.7494], ["P", "4a", 0.1127, 0.3969, 0.2502]], "relaxed_in": "r²SCAN", "starting_structure": "a calculated one from the Open Quantum Materials Database"}, "ground_state": {"method": "r²SCAN", "program": "our DFT code", "energy_above_hull_meV_per_atom": 2, "magnetic_order": "none"}, "notes_on_the_results": {"notes": ["VASP then ran HSE06 on three of the defect's structures and on the perfect cell, with the atoms held. Those are the states that were stable in r²SCAN or might become so, and the hybrid hasn't tested any other charge. The valence-band top is the perfect cell's highest level, moved by r²SCAN's step from its k-point to the true top, and the gap of 1.9 eV is HSE06's by our DFT code.", "As the Fermi level rises through the gap, the defect's charge goes from +1 to 0, then −1. (+1/0) lies 0.77 eV above the valence-band top and 1.10 eV below the conduction-band bottom. (0/−1) lies 1.74 eV above the valence-band top and 0.12 eV below the conduction-band bottom.", "Counting from the valence-band top, the study from r²SCAN's energies, in the same gap, has (+1/0) at 0.86 eV; (0/−1) at 1.76 eV.", "At a charge of +1, it has 2 P at 2.39 Å and 2 As at 2.47 Å, where Si had 2 P at 2.26 Å and 2 As at 2.35 Å. At a charge of 0, with one unpaired electron and 84% of the atoms' spin on one Nb, it has 2 P at 2.41 Å and 2 As at 2.49 Å, where Si had 2 P at 2.26 Å and 2 As at 2.35 Å. At a charge of −1, with two unpaired electrons and 88% of the atoms' spin on one Nb, it has 2 P at 2.45 Å and 2 As at 2.54 Å, where Si had 2 P at 2.26 Å and 2 As at 2.35 Å."]}, "run_times": {"this_property": ["Our DFT code, r²SCAN single point (8 atoms, 60 k-points): 7 s on 4 vCPUs (AMD EPYC).", "Our DFT code, HSE06 single point with band energies (8 atoms, 60 k-points, bands at 4 k-points): 65 s on 16 vCPUs (AMD EPYC).", "Our DFT code, r²SCAN single point with band energies (8 atoms, 5×5×5 k-mesh, bands at 4 k-points): 13 s on 4 vCPUs (AMD EPYC).", "Our DFT code, r²SCAN DFPT Γ-point phonons, permittivity and Born charges with their ground state (8 atoms, 80 k-points, further k-points of its own for the field's response): 46 s on 16 vCPUs (AMD EPYC).", "pydefect, finite-size charge corrections, 20 runs: 1 to 3 s each on 4 vCPUs, summing to 45 s.", "Its runs, timed or not, include those on the perfect crystal, and the semilocal search for the defect's structures."]}}